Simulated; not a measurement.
{"formula": "YGaO3", "space_group": "Pnma", "property": "a calculation that gave no result", "of": {"calculation": "a search for hops in a learned potential", "settings": {"ion": "O", "by": "interstitial"}}, "method": {"name": "a search for hops in a learned potential, for the crystal as relaxed in r²SCAN", "program": "UPET 0.3.1, and the DFT code"}, "notes": ["The remaining notes are on the crystal's structure and ground state.", "The gap in r²SCAN is typically 20 to 30% too narrow, by our tests."], "structure": {"cell": {"a": 5.536, "b": 7.545, "c": 5.256}, "sites": [["Y", "4c", 0.0671, 0.25, 0.4821], ["Ga", "4a", 0, 0, 0], ["O", "4c", 0.4651, 0.25, 0.6057], ["O", "8d", 0.197, 0.5543, 0.6952]], "relaxed_in": "r²SCAN", "starting_structure": "a calculated one from the Materials Cloud three-dimensional crystals database, as copied in the data set Massive Atomic Diversity"}, "ground_state": {"method": "r²SCAN", "program": "dft", "energy_above_hull_meV_per_atom": 31, "magnetic_order": "none"}, "notes_on_the_results": {"notes": ["No barrier is given for interstitial O, since the search in the learned potential failed to reach the saddle of a hop that may decide the barrier, and a second search, in PET-OMat, gave no sound path either. So DFT had no sound path to calculate. The search ran in the learned potential PET-MAD, in a supercell of 80 atoms that repeats every 10.5 Å, with the crystal's lattice held. The interstitial and its saddles were then relaxed again in a cell of 320 atoms (15.3 Å), whose energies are given. The potential has no notion of charge. The interstitial can rest in several forms. Form A is at (0.31, 0.03, 0.04), with 1 Ga at 1.91 Å and 1 O at 1.43 Å. Form B, which is 0.01 eV higher, is at (0.22, 0.13, 0.14), with 1 Ga at 1.90 Å and 1 O at 1.42 Å. Form C, which is 0.21 eV higher, is at (0.09, 0.21, 0.96), with 1 Ga at 1.87 Å and 1 O at 1.46 Å. Form D, which is 0.23 eV higher, is at (0.17, 0.05, 0.24), with 1 Ga at 1.86 Å and 1 O at 1.43 Å. Energies are counted from the interstitial's lowest form. The interstitial's lowest hops are one from form A to form B, in which 2 atoms move together, by 0.83 and 0.79 Å, with its saddle at 0.56 eV; one from form A to form D, in which 2 atoms move together, by 0.83 and 0.79 Å, at 0.56 eV; one from form A to form A, in which 2 atoms move together, by 2.03 and 0.83 Å, at 0.76 eV; one from form B to form D, in which 2 atoms move together, by 3.00 and 0.79 Å, at 0.76 eV; one from form B to form B, in which 2 atoms move together, by 2.72 and 0.79 Å, at 0.76 eV. Of 40 candidate hops, 19 were followed to a saddle. As the potential relaxes them, without DFT, the hops that it followed to a saddle cross the crystal along c at 0.76 eV, which is at best an upper limit. That figure doesn't count as a value. Halfway along, and roughly relaxed by the potential in the smaller cell, 3 hops whose saddles weren't reached lie at 0.07 eV (though its saddle is probably over 0.23), 0.24 eV and 0.25 eV. The search broke down there, so that is no result. Their bands had their highest images at 1.19 eV, 1.15 eV and 22.33 eV when given up, which is no result either. The search was then repeated with PET-OMat as the potential. As the potential relaxes them, without DFT, the hops that it followed to a saddle cross the crystal along c at 0.63 eV, which is at best an upper limit. That figure doesn't count as a value. Halfway along, and roughly relaxed by the potential in the smaller cell, one hop whose saddle wasn't reached lies at 0.50 eV. The search broke down there, so that is no result. Its band had its highest image at 0.92 eV when given up, which is no result either. Every barrier, place, length and energy here, but the perfect crystal's, comes from structures that the learned potential relaxed and DFT didn't. Fixed settings of the search for hops, unless a run says otherwise: BFGS relaxes the defect's forms to 0.015 eV/Å or for 150 steps, whichever comes first. Each hop is first relaxed halfway along, in up to 5 of the roomiest ways past the atoms in between. Only hops that may bear on a barrier, and a few more, get a band, by one of those ways. Another way gets one only if its middle lies below that band's top, so a lower way can be missed. A band starts with 5 to 9 images between its ends, and has springs of 1 eV/Å² and the improved tangent. FIRE moves it to 0.3 eV/Å or for 25 steps, and then, with its top image climbing and looser limits for the others, to 0.04 eV/Å or for 80 steps. A band that passes a resting place is split there. A top image that hasn't settled is then moved on its own, by BFGS. A hop is given up if its ends relax to other places, if over 0.12 eV/Å is left on its top image, or if an atom jumps over 2.2 Å between images. In a larger cell BFGS relaxes each form and saddle to 0.01 eV/Å or for 110 steps, with a saddle kept from moving along its band. Any band still running 120 minutes into the search is stopped, and so is any relaxation at 180 minutes. Within one search, any second potential only recalculates the energies, with no atom moved, and its figures aren't given here."]}, "run_times": {"this_calculation": ["The learned potential PET-MAD, relaxations and nudged elastic bands for an interstitial's hops, then single points of the smaller cell in PET-OMat (81 atoms, at least 19 paths, minima and saddles relaxed again with 321 atoms): 85 min on 16 vCPUs (Intel Xeon).", "The learned potential PET-OMat, relaxations and nudged elastic bands for an interstitial's hops, then single points of the smaller cell in PET-MAD (81 atoms, at least 22 paths, minima and saddles relaxed again with 321 atoms): 70 min on 16 vCPUs (AMD EPYC).", "Together these used 41 vCPU-hours."]}}